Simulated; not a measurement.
{"formula": "EuPt2", "space_group": "Fd-3m", "property": "magnetic moments under pressure", "method": {"name": "r²SCAN, from cells of slightly less and more volume with the shape and atoms relaxed, at 0 K", "program": "dft", "known_error": "In our tests of r²SCAN on three strongly magnetic metals, the net moment's fall with pressure was within 12% of the measured one in two of them, but three times too small in YFe₂, and in 29 crystals whose d ln m/d ln V was 1 or more, another meta-GGA found no magnetic order in half, and typically differed by a factor of two in the rest."}, "notes": ["The values leave out spin–orbit coupling.", "The remaining notes are on the crystal's structure and ground state.", "r²SCAN puts Eu's filled 4f levels too high, which narrows the gap of a compound of divalent Eu or closes it, and its volume can be 5% too small.", "r²SCAN can choose the wrong magnetic order in a metal."], "caution": "The crystal's structure or ground state is in some doubt; see the notes after the results.", "values": {"log_moment_slope_with_log_volume": 0.04, "hydrostatic_bulk_modulus_GPa": 146}, "structure": {"origin_choice": 2, "cell": {"a": 7.744}, "sites": [["Eu", "8a", 0.125, 0.125, 0.125], ["Pt", "16d", 0.5, 0.5, 0.5]], "relaxed_in": "r²SCAN", "starting_structure": "a measured one from the Crystallography Open Database"}, "ground_state": {"method": "r²SCAN", "program": "dft", "energy_above_hull_meV_per_atom": 0, "magnetic_order": "ferromagnetic"}, "notes_on_the_results": {"notes": ["With 2% less and more volume (steps of 0.02 in ln V), and the shape and atoms relaxed, in the same magnetic order, the pressure changes by +3.06 and −2.76 GPa, which is a bulk modulus of 146 GPa.", "The integral of the spin density's size, which is 2.41 μB per atom, changes by −0.08% when squeezed and by +0.07% when stretched, so d ln m/d ln V is 0.04. The net moment changes by −0.001 and −0.001 μB per formula unit.", "The remaining notes are on the crystal's structure and ground state.", "Spin–orbit coupling takes the ground state's density of states at the Fermi level from 1.00 to 1.24 per eV per atom. So large a change may come from a sharp peak, and is then unreliable."]}, "run_times": {"this_property": ["r²SCAN relaxation in a fixed cell, 3 runs (6 atoms, 9×9×9 k-mesh, spin-polarised, 1 step): 7 to 8 s each on 16 vCPUs (AMD EPYC), summing to 22 s."]}}